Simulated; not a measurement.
{"formula": "PrAlO3", "space_group": "R-3c", "property": "the electronic and static permittivities, Born charges and optical vibrations at Γ", "method": {"name": "the dielectric response, starting from the crystal as relaxed in PBE", "program": "our DFT code", "run_in": "PBE", "as_run": ["Our DFT code calculated the response to a field and the vibrations at Γ by perturbation theory in PBE, for the relaxed crystal."], "by_quantity": ["birefringence: PBE, of the electrons alone, at long wavelengths; in size", "refractive index: PBE, of the electrons alone, at long wavelengths"], "in_general": "Perturbation theory gives the electronic permittivity and, except in most magnets, the Born charges. Where it can't take the ground state's functional, another stands in. Harmonic vibrations give the ions' part. Against measurements, r²SCAN's electronic permittivity was typically 5% off (HSE06's 2%), at worst 31% high or 66% low, and the top frequency 3%. Across 120 crystals, r²SCAN's static permittivity was typically 4% off below 20, and 21% above. Our DFT code gives the electrons' response and force constants. A repeat uses VASP. Our own scripts take slopes where runs give only forces or Berry phases, impose symmetry and sum rules, find the modes, and apply Gonze and Lee's formulas.", "caveats": ["Our PAW files hold the 4f electrons of Pr in the core, as those of a trivalent ion, so its 4f moments and levels are left out unless a method treats that shell by name."]}, "notes": ["Our DFT code calculated the response to a field and the vibrations at Γ by perturbation theory in PBE, for the relaxed crystal."], "values": {"electronic_permittivity": 4.62, "static_permittivity": 26.7, "refractive_index": 2.149, "birefringence": 0.026, "lowest_optical_vibration_at_Γ_in_cm⁻¹": 50, "highest_vibration_at_Γ_without_the_longitudinal_shift_in_cm⁻¹": 728, "highest_vibration_at_Γ_with_the_longitudinal_shift_in_cm⁻¹": 728}, "structure": {"cell": {"a": 5.403, "c": 13.087}, "sites": [["Pr", "6a", 0, 0, 0.25], ["Al", "6b", 0, 0, 0], ["O", "18e", 0.4529, 0, 0.25]], "relaxed_in": "PBE", "starting_structure": "a calculated one from the Materials Project"}, "notes_on_the_results": {"notes": ["Electronic permittivity ε∞, with the ions held: 4.66 in the plane of a and b and 4.55 along c, with a mean of 4.62. Well below the gap and above the vibrations, the mean gives a refractive index of 2.149, and the birefringence is 0.026, with the lower index for a field along c.", "Born charges in e, as means over directions: Pr +4.27, Al +2.97, O −2.41.", "Static permittivity, with the ions free and the cell held: 22.6 in the plane of a and b and 35.1 along c, with a mean of 26.7. Of the 22.1 that the ions add to the mean, 8.71 comes from the vibration at 141 cm⁻¹ (kinetic energy 55% O, 33% Pr and 11% Al), 8.18 from that at 188 cm⁻¹ (54% O, 32% Pr and 15% Al) and 3.47 from that at 407 cm⁻¹ (63% Al and 37% O). The polar vibrations' mean frequency, weighted by what each adds and taken over inverse squares, is 177 cm⁻¹.", "Optical vibrations at Γ, without the longitudinal shift, run from 50 to 728 cm⁻¹, and number 27. The lowest one's kinetic energy is 85% O and 15% Pr, and the highest one's 100% O. With the field that a long polar wave brings, the polar vibrations reach 703 cm⁻¹ at most, so the highest frequency is still the 728 of one that isn't polar."]}, "run_times": {"this_calculation": ["Our DFT code, PBE DFPT Γ-point phonons, permittivity and Born charges with their ground state (10 atoms, 108 k-points, 144-point k-mesh for the field's response in a reduced basis): 2.3 min on 4 vCPUs (AMD EPYC)."]}}